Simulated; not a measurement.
{"formula": "NdNiO2", "space_group": "P4/mmm", "property": "relaxed structure and formation energy", "method": {"name": "r²SCAN+U (U = 2.4 eV on Ni)", "program": "our DFT code", "known_error": "On oxides and halides with a U in our tests, it missed measured formation enthalpies by 0.03 eV per atom and volumes by 1% on average. Its competing phases and elements may have used any of our builds. Put on one zero, their energies agreed within 0.13 meV per atom in nine of ten, but about one magnetic run in fifty ended in another state."}, "notes": ["A learned potential took the relaxation's first steps, and DFT finished it. No distortion of lower symmetry was looked for, except any that an order of spins or orbitals brings, so the crystal may be unstable against one.", "The hull is built from a list of measured and predicted phases of these elements, in the same method. Most of those were relaxed by a learned potential and then loosely by DFT, which in a few left the potential's cell as it was.", "The energies of the metals with a U, and of O₂, F₂ and Cl₂, each have a shift that is fitted to measured formation enthalpies.", "The states at the Fermi level are averaged over about 0.1 eV.", "The formation energy is relative to double hcp Nd, Ni's fitted energy and O₂'s fitted energy.", "Our list of phases has no other structure of this formula, so none was compared.", "Nd is calculated as trivalent, with its 4f electrons held in the core, so their moment and levels are left out. Its PAW file is pslibrary's, regenerated with an added f projector that was set by agreement with VASP.", "Holding 4f in the core leaves false steps in formation energy from one lanthanide to the next. In our tests against measurement, and relative to La₂O₃, the sesquioxides in plain r²SCAN are bound too weakly by 0.4 eV for each Pr, 0.25 for Nd and 0.1 for Sm, and too strongly by up to 0.1 for Tb to Er and 0.2 for Tm. Gd's and Lu's, with 4f in the valence, are 0.15 and 0.2 too weak on that scale. The steps are smaller in alloys. The energy above the hull mostly cancels these steps. A frozen 4f shell overstates the lanthanides' contraction.", "r²SCAN+U can choose the wrong magnetic order, or give one to a crystal that really has none."], "caution": "Some of these results are doubtful; see the notes after them.", "structure": {"cell": {"a": 3.948, "c": 3.251}, "sites": [["Nd", "1a", 0, 0, 0], ["Ni", "1d", 0.5, 0.5, 0.5], ["O", "2e", 0, 0.5, 0.5]], "relaxed_in": "r²SCAN+U (U = 2.4 eV on Ni)", "before_relaxation": {"source": "a measured one from the Crystallography Open Database", "space_group": "P4/mmm", "cell": {"a": 3.921, "c": 3.281}, "sites": [["Nd", "1a", 0, 0, 0], ["Ni", "1d", 0.5, 0.5, 0.5], ["O", "2e", 0, 0.5, 0.5]]}}, "values": {"formation_energy_eV_per_atom": -2.37, "energy_above_hull_meV_per_atom": 254, "band_gap_eV": 0.0, "states_at_fermi_level_per_eV_per_atom": 0.13, "unenhanced_sommerfeld_coefficient_mJ_per_K2_per_mol_of_atoms": 0.31, "density_g_per_cm3": 7.7, "volume_Å3_per_atom": 12.66, "magnetic_order_without_4f_moments": "antiferromagnetic", "kind_of_order_is_decided_in_this_method": true, "net_moment_without_4f_moments_μB_per_formula_unit": 0.0, "dimensions_of_bonding": 3, "is_polar": false, "nearest_neighbours_Å": {"Ni–O": 1.97, "Nd–O": 2.56}, "neighbours": {"Nd": "8 O at 2.56 Å, 8 Ni at 3.23 Å and 2 Nd at 3.25 Å [NdO₈ cube]", "Ni": "4 O at 1.97 Å and 8 Nd at 3.23 Å", "O": "2 Ni at 1.97 Å (180° apart) and 4 Nd at 2.56 Å"}, "shortest_distances_of_other_pairs_Å": {"Ni–Ni": 3.25}, "lowest_mixture_of_other_formulas": [{"formula": "Nd2O3", "space_group": "Ia-3", "share_of_atoms": 0.625, "formation_energy_eV_per_atom": -3.705, "structure_is_from": "the Materials Project"}, {"formula": "NiO", "space_group": "Fm-3m", "share_of_atoms": 0.25, "formation_energy_eV_per_atom": -1.234, "structure_is_from": "the Materials Project"}, {"formula": "Ni", "share_of_atoms": 0.125}], "energy_above_that_mixture_meV_per_atom": 254}, "measured": ["Measured at an unlisted temperature: a = 3.921 Å and c = 3.281 Å (Hayward and Rosseinsky, Solid State Sciences 5, 839, 2003; COD 1533724). The relaxed volume is 0.5% larger.", "Measurements find no magnetic order, down to 1.7 K, by neutron diffraction, on a powder (quoted by Liu et al., arXiv:1912.01332, 2019). The calculation holds the 4f electrons of Nd in the core, and so leaves out their moments.", "Measured: volume 12.61 Å³/atom (diffraction)."], "notes_on_the_results": {"notes": ["Through its 8 O, Nd shares faces with 2 Nd, edges with 4 Nd and 8 Ni, and corners with 8 Nd. Through its 4 O, Ni shares edges with 8 Nd, and corners with 4 Ni (Ni–O–Ni 180°).", "The relaxed crystal is itself among the listed phases, one from the Materials Project, and the Materials Project or the COD lists a sample in its space group.", "The lowest calculated mixture of competing phases rests on the fitted energy of Ni, with which that metal's compounds are usually off by 0.1 eV for each of its atoms, and seldom by over 0.3. Alloys and other metal-rich compounds of Ni are left out in r²SCAN+U, and one of them might lower the mixture.", "Occupations of the d shells' natural orbitals, out of 1 for each spin, with U = 2.4 eV on Ni: Ni, majority 0.99, 0.98 × 3, 0.93 and minority 0.99, 0.97 × 2, 0.65, 0.17.", "The electrons with a U may settle in several states, and this is the lowest that a search found in this cell.", "It has no gap, as the valence and conduction bands overlap, by at least 0.50 eV.", "The crystal comes out as a metal with its U, which suits insulators: a U favours moments, and an order of charges or orbitals that would open a gap can be missed."]}, "run_times": {"relaxation_and_ground_state": ["The learned potential PET-OMat, first guess at the structure, which DFT may not use (4 atoms): 8 s on 4 vCPUs (Intel Xeon).", "Our DFT code, r²SCAN+U single point, 21 runs: from 6 s (4 atoms, 490 k-points, light settings) to 25 s (8 atoms, 882 k-points, spin-polarised) on 4 vCPUs (AMD EPYC), summing to 4.3 min.", "Our DFT code, r²SCAN+U search for the lowest filling of the orbitals, 3 runs (spin-polarised, light settings): from 4 s to 5 s (both of those: 4 atoms, 54 k-points) on 4 vCPUs (AMD EPYC), summing to 13 s.", "Our DFT code, r²SCAN+U single point, 10 runs (spin-polarised): from 7 s (4 atoms, 160 k-points) to 16 s (4 atoms, 432 k-points, light settings) on 4 vCPUs (AMD EPYC), summing to 1.7 min.", "Our DFT code, r²SCAN+U relaxation (4 atoms, 768 k-points, spin-polarised, 5 steps): 17 s on 4 vCPUs (AMD EPYC).", "Our DFT code, r²SCAN+U relaxation, 2 runs (spin-polarised): 13 s (8 atoms, 350 k-points, 5 steps) and 14 s (4 atoms, 4,032 k-points, 4 steps) on 16 vCPUs (AMD EPYC).", "Our DFT code, r²SCAN+U single point with band energies, 2 runs (8 atoms, 882 k-points, spin-polarised): 9 s (bands at 212 k-points) and 21 s (bands at 647 k-points) on 16 vCPUs (AMD EPYC).", "Our DFT code, r²SCAN+U single point with band energies (8 atoms, 882 k-points, bands at 13 k-points, spin-polarised): 19 s on 4 vCPUs (AMD EPYC).", "Together these used 43 vCPU-minutes."]}}